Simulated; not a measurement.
{"formula": "Mg3RhIn3Ge2", "space_group": "P-62m", "property": "relaxed structure and formation energy", "method": {"name": "r²SCAN", "program": "dft", "known_error": "On alloys and other crystals with few anions or none in our tests, it missed measured formation enthalpies by 0.05 eV per atom and volumes by 1.5% on average. Its competing phases and elements may have used any of our builds. Put on one zero, their energies agreed within 0.13 meV per atom in nine of ten, but about one magnetic run in fifty ended in another state."}, "notes": ["A learned potential took the relaxation's first steps, and DFT finished it. No distortion of lower symmetry was looked for, except any that an order of spins or orbitals brings, so the crystal may be unstable against one.", "The hull is built from a list of measured and predicted phases of these elements, in the same method. Most of those were relaxed by a learned potential and then loosely by DFT, which in a few left the potential's cell as it was.", "In our tests the cohesive energies of 22 transition metals missed by 0.4 eV per atom on average, and a compound carries its elements' errors in proportion.", "The states at the Fermi level are averaged over about 0.1 eV.", "Our list of phases has no other structure of this formula, so none was compared."], "structure": {"cell": {"a": 7.324, "c": 3.923}, "sites": [["Mg", "3f", 0.3838, 0, 0], ["Rh", "1a", 0, 0, 0], ["In", "3g", 0.7439, 0, 0.5], ["Ge", "2d", "1/3", "2/3", 0.5]], "relaxed_in": "r²SCAN", "before_relaxation": {"source": "a calculated one from the Alexandria database", "space_group": "P-62m", "cell": {"a": 7.457, "c": 3.872}, "sites": [["Mg", "3f", 0.3831, 0, 0], ["Rh", "1a", 0, 0, 0], ["In", "3g", 0.7408, 0, 0.5], ["Ge", "2d", "1/3", "2/3", 0.5]]}}, "values": {"formation_energy_eV_per_atom": -0.248, "energy_above_hull_meV_per_atom": 102, "cohesive_energy_eV_per_atom": 3.08, "band_gap_eV": 0.0, "states_at_fermi_level_per_eV_per_atom": 0.3, "unenhanced_sommerfeld_coefficient_mJ_per_K2_per_mol_of_atoms": 0.71, "density_g_per_cm3": 6.07, "volume_Å3_per_atom": 20.25, "magnetic_order": "none", "dimensions_of_bonding": 3, "is_polar": false, "nearest_neighbours_Å": {"Rh–In": 2.71, "In–Ge": 2.77, "Mg–Rh": 2.81}, "neighbours": {"Mg": "1 Rh at 2.81 Å, 4 Ge at 3.01 Å and 6 In (4 at 3.16 and 2 at 3.29 Å)", "Rh": "6 In at 2.71 Å and 3 Mg at 2.81 Å", "In": "2 Rh at 2.71 Å, 2 Ge at 2.77 Å, 6 Mg (4 at 3.16 and 2 at 3.29 Å) and 2 In at 3.25 Å", "Ge": "3 In at 2.77 Å and 6 Mg at 3.01 Å"}, "shortest_distances_of_other_pairs_Å": {"Mg–Mg": 3.92, "Rh–Rh": 3.92, "Ge–Ge": 3.92}, "lowest_mixture_of_other_formulas": [{"formula": "Mg2Ge", "space_group": "Fm-3m", "share_of_atoms": 0.5, "formation_energy_eV_per_atom": -0.351, "structure_is_from": "the Materials Project"}, {"formula": "RhIn3", "space_group": "P4_2/mnm", "share_of_atoms": 0.444, "formation_energy_eV_per_atom": -0.392, "structure_is_from": "the Materials Project"}, {"formula": "Ge", "share_of_atoms": 0.056}], "energy_above_that_mixture_meV_per_atom": 102}, "notes_on_the_results": {"notes": ["The formation energy is relative to hcp Mg, fcc Rh, tetragonal In and diamond Ge.", "No lower state came from starting with parallel or opposed spins."]}, "run_times": {"relaxation_and_ground_state": ["The learned potential PET-MAD, first guess at the structure, which DFT may not use (9 atoms): 14 s on 4 vCPUs (AMD EPYC).", "r²SCAN single point, 10 runs: from 8 s (9 atoms, 225 k-points, light settings) to 39 s (18 atoms, 5×5×5 k-mesh, spin-polarised, light settings) on 4 vCPUs (AMD EPYC), summing to 3.0 min.", "r²SCAN single point (18 atoms, 162 k-points, spin-polarised, light settings): 21 s on 16 vCPUs (AMD EPYC).", "r²SCAN relaxation (9 atoms, 250 k-points, 6 steps): 21 s on 4 vCPUs (AMD EPYC).", "r²SCAN relaxation (9 atoms, 637 k-points, 6 steps): 15 s on 16 vCPUs (AMD EPYC).", "r²SCAN single point with band energies (9 atoms, 270 k-points, bands at 128 k-points): 11 s on 16 vCPUs (AMD EPYC).", "Together these used 27 vCPU-minutes."]}}